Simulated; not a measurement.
{"formula": "Y4FeGa12", "space_group": "Im-3m", "property": "magnetic ground state among collinear orders", "method": {"name": "r²SCAN", "program": "dft", "known_error": "On metals of V to Ni other than oxides and halides in our tests, it told rightly whether a magnet has a net moment or is an antiferromagnet in 82 of 96, made strong magnets' net moments 14% too large on average, and gave moments to 13 of 22 that have no magnetic order. Its competing phases and elements may have used one too. Put on one zero, their energies agreed within 0.13 meV per atom in nine of ten, but about one magnetic run in fifty ended in another state."}, "notes": ["The moments are spins alone, and a site's is that within a sphere whose radius is about 0.4 of its atom's shortest bond.", "Moments that are too large can reverse the polarisation's sign, as they do in iron.", "r²SCAN puts the magnetic metals Cr, Fe and Co too low in energy beside many of their compounds, so one that has been made can seem unstable, most of all where that element is among its competing phases.", "In our tests r²SCAN made most magnetic metals' net moments too large, a few by over half. A weak moment can be several times too large, and even a large one may not be real."], "caution": "Some of these results are doubtful; see the notes after them.", "values": {"magnetic_order": "ferromagnetic", "kind_of_order_is_decided_in_this_method": true, "net_moment_μB_per_formula_unit": 1.9, "magnetisation_T": 0.071, "site_moments_μB": {"Fe": 2.38}, "spin_polarisation_at_fermi_level_percent": -38, "list_of_orders": [{"order": "parallel spins", "energy_meV_per_magnetic_atom": 0}, {"order": "spins opposed in half of the Fe–Fe pairs at 7.41 Å", "energy_meV_per_magnetic_atom": 22}, {"order": "spins opposed in 1/4 of the Fe–Fe pairs at 7.41 Å", "energy_meV_per_magnetic_atom": 38}, {"order": "spins opposed in all of the Fe–Fe pairs at 7.41 Å", "energy_meV_per_magnetic_atom": 55}]}, "structure": {"cell": {"a": 8.553}, "sites": [["Y", "8c", 0.25, 0.25, 0.25], ["Fe", "2a", 0, 0, 0], ["Ga", "12d", 0.25, 0, 0.5], ["Ga", "12e", 0.2898, 0, 0]], "relaxed_in": "r²SCAN", "starting_structure": "a measured one from the Crystallography Open Database"}, "measured": ["The measured magnetic order is ferromagnetic, weak and itinerant, on flux-grown crystals, at low temperature (Drake et al., Inorganic Chemistry, 2010).", "A real order can be non-collinear, or repeat over a longer distance than any of the few arrangements that are calculated."], "ground_state": {"method": "r²SCAN", "program": "dft", "energy_above_hull_meV_per_atom": 21}, "notes_on_the_results": {"notes": ["By their coarse meshes of k-points, the list's energies can be several meV off.", "The polarisation is averaged over about 0.1 eV, and is negative since it favours the minority spin.", "This is the lowest state found from five collinear starts. The list's distances and energies, per Fe, are from rougher runs with fewer k-points, on the structure relaxed from parallel spins. With the two compared states relaxed and with the full k-points, the best other state lies 39 meV per Fe higher. The list leaves out the state without moments, which lies at +569."]}}